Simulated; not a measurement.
{"material": "Ti₃SiC₂ on InGaAs₂(001)", "family": "semiconductors under one contact", "design": {"semiconductor": "InGaAs2", "face": "(001)", "contact": "Ti3SiC2"}, "name": "Ti₃SiC₂ on InGaAs₂(001)", "semiconductor": "InGaAs2", "semiconductor_face": "(001)", "contact": "Ti3SiC2", "contact_structure": "MAX phase", "contact_space_group": "P6_3/mmc", "spin": "none, so any magnetic order is left out", "terminating_element": null, "segregated_element": null, "method": "Periodic cells of alternating semiconductor and contact, each with two interfaces and its own orientation of the contact, which takes the strain. The learned potential PET-MAD chose each cell's endings and arrangement. Our DFT code then relaxed all but the semiconductor's middle in r²SCAN (PAW, 480 eV). A barrier joins r²SCAN's Fermi level to the bulk's HSE06 band edges through the electrostatic potential in that middle, with spin–orbit coupling in the valence edge. It and the interface energy are means of the cell's two interfaces. The interface energy is against the bulk semiconductor and the strained contact, whose strain energy is the learned potential's, at the chemical potentials given, which are in the middle of any range that is left free, and against the pure element for any added atoms. That with no reservoir has each cell at the potentials that favour it least, of those that the two crystals allow with the difference between the two mixed elements held as given. A relaxation has settled once its forces are under 0.12 eV/Å and the next step promises under 0.03 eV, or once they are under 0.35 eV/Å and two steps have gained under 0.03 eV.", "check_against_measurements": {"summary": "The calculated electron barriers were compared with 84 published values, for cleanly laid metals and a few silicides on 16 semiconductors, and their difference between two semiconductors under one contact was 0.42 eV off (root mean square), or 0.38 eV without two partly finished cases. Diamond, SiC, GaN and ZnO were then set aside, as their barriers had been 0.6 to 1.2 eV off in separate checks of changing the contact, and on the other eleven it was 0.30 eV off, against 0.58 eV for predicting none, with barriers that were 0.16 eV too low on average, and nearly 0.4 eV on ZnS, ZnTe and CdTe. The difference between two contacts on one III–V crystal was worse than predicting none, and so was that between two nitrides or other such compounds on Si or Ge. On Ge, counting a later comparison, six of the seven contacts that were calculated under 0.35 eV measure 0.49 to 0.60. The ordered alloys, InAs, GaSb, AlSb, AlP, BP, BAs, BeTe, CdSe, the polar faces of CdS, compound contacts on any of these but Si and Ge, hole barriers, interface energies and the effect of changing the face are unchecked.", "properties": {"electron barrier": {"bar": "missed, with an error in a change of 0.42 eV, against a bar of 0.40 and 1.50 for predicting no change, once two partly finished cases are counted", "least_change_taken_as_resolved": "0.45 eV"}}, "failed": {"a barrier's change between two contacts on one III–V crystal": "an error in a change of 0.22 eV, against a bar of 0.40 and 0.17 for predicting no change", "a barrier's change between two nitrides or other such compounds on Si or Ge": "an error in a change of 0.36 eV, against a bar of 0.40 and 0.26 for predicting no change"}}, "notes": ["arsenic's chemical potential is against its layers as r²SCAN relaxed them, which lie much further apart than in grey arsenic", "every interface is clean and at 0 K; the search lets the outer 3 to 4 Å of each crystal mix, which for a reactive metal can take up most or all of the contact, as that may be only 11 Å thick", "the search is short and can miss the lowest arrangement, and the barriers have no image lowering or band bending", "the k-mesh is shifted to leave out the zone's centre, so states at a band's very edge aren't sampled; a negative barrier means that the Fermi level lies in the band, and its size is rough", "VASP supplied the band edges' small steps from the k-mesh to the true extrema, and the spin–orbit shift", "the two mixed elements' chemical potentials differ as the energies of formation of InAs and GaAs do, or as nearly as the contact allows", "InGaAs₂ is an ordered crystal, which stands for the alloy with equal parts"], "caution": "Some of these results are doubtful; see the notes after them.", "electron_barrier_eV": -0.28, "hole_barrier_eV": 0.8, "hse06_band_gap_eV": 0.52, "interface_energy_J_per_m2": -0.6, "interface_energy_with_no_reservoir_J_per_m2": 1.49, "values_are": "means over the cells", "cells_without_a_result": 0, "barrier_standard_error_eV": 0.15, "barrier_standard_error_is": "from the difference between a cell's two interfaces", "chemical_potentials_against_the_elements_eV": {"In": -0.36, "Ga": -0.49, "As": -0.36, "Ti": -0.65, "Si": -1.95, "C": -0.97}, "cells": [{"contact_face": "(0001)", "contact_strains_percent": [6.5, -0.5], "area_angstrom2": 103.5, "formula": "C48As49Ga24In22Si12Ti74", "electron_barrier_eV": -0.28, "hole_barrier_eV": 0.8, "interface_energy_J_per_m2": -0.6, "rough_electron_barriers_at_the_semiconductors_upper_and_lower_faces_from_the_field_in_its_middle_eV": [-0.13, -0.43], "depth_of_the_deepest_atom_whose_bonding_differs_from_the_bulks_angstrom": 5.8, "k_mesh": [4, 2, 1], "largest_force_eV_per_angstrom": 0.214, "relaxation_settled": false, "thickest_mixed_layer_angstrom": 0.9, "contact_atoms": 134, "contact_atoms_over_3.6_angstrom_from_the_semiconductors": 88, "structure_from_the_learned_potential": {"lattice_angstrom": [[4.154, 8.308, 0.0], [-8.308, 8.308, 0.0], [4.57, -0.307, 38.557]], "species": ["Ti", "Ti", "Ti", "Ti", "Ti", "Ti", "Ti", "Ti", "Ti", "Ti", "Ti", "Ti", "C", "C", "C", "C", "C", "C", "C", "C", "C", "C", "C", "C", "Ti", "Ti", "Ti", "Ti", "Ti", "Ti", "Ti", "Ti", "Ti", "Ti", "Ti", "Ti", "As", "As", "As", "As", "As", "As", "As", "In", "Ti", "In", "In", "Ga", "Ga", "Ga", "Ga", "Ga", "Ga", "As", "As", "As", "As", "As", "As", "In", "In", "In", "In", "In", "In", "As", "As", "As", "As", "As", "As", "Ga", "Ga", "Ga", "Ga", "Ga", "Ga", "As", "As", "As", "As", "As", "As", "In", "In", "In", "In", "In", "In", "As", "As", "As", "As", "As", "As", "Ga", "Ga", "Ga", "Ga", "Ga", "Ga", "As", "As", "As", "As", "As", "As", "In", "In", "In", "In", "In", "In", "As", "As", "As", "As", "As", "As", "Ga", "Ga", "Ga", "Ga", "Ti", "In", "Ga", "As", "As", "As", "As", "Ga", "As", "As", "Ti", "Ti", "Ti", "Ti", "Ti", "Ti", "Ti", "Ti", "Ti", "Ti", "Ti", "Ti", "C", "C", "C", "C", "C", "C", "C", "C", "C", "C", "C", "C", "Ti", "Ti", "Ti", "Ti", "Ti", "Ti", "Ti", "Ti", "Ti", "Ti", "Ti", "Ti", "C", "C", "C", "C", "C", "C", "C", "C", "C", "C", "C", "C", "Ti", "Ti", "Ti", "Ti", "Ti", "Ti", "Ti", "Ti", "Ti", "Ti", "Ti", "Ti", "Si", "Si", "Si", "Si", "Si", "Si", "Si", "Si", "Si", "Si", "Si", "Si", "Ti", "Ti", "Ti", "Ti", "Ti", "Ti", "Ti", "Ti", "Ti", "Ti", "Ti", "Ti", "C", "C", "C", "C", "C", "C", "C", "C", "C", "C", "C", "C"], "cartesian_positions_angstrom": [[-3.148, 11.389, -13.684], [-4.558, 8.64, -13.649], [-1.399, 8.645, -13.635], [-5.914, 5.853, -13.668], [-7.628, 8.634, -13.644], [-6.277, 11.389, -13.638], [-0.032, 11.39, -13.622], [-4.883, 14.16, -13.649], [-1.071, 3.084, -13.598], [-2.791, 5.845, -13.625], [0.306, 5.848, -13.604], [1.692, 8.643, -13.599], [-3.05, 9.581, -12.429], [-4.777, 12.321, -12.434], [0.077, 9.548, -12.296], [-1.646, 12.288, -12.389], [-6.122, 9.544, -12.3], [-3.358, 15.077, -12.387], [-4.422, 6.777, -12.367], [-1.282, 6.791, -12.32], [-0.959, 1.254, -12.305], [0.427, 4.001, -12.31], [1.798, 6.766, -12.305], [-2.691, 4.01, -12.292], [-4.597, 10.53, -11.31], [-2.918, 7.754, -11.415], [-1.571, 10.471, -11.297], [-3.239, 13.206, -11.37], [0.555, 2.132, -11.273], [0.238, 7.682, -11.272], [3.367, 7.706, -11.37], [-4.351, 4.954, -11.322], [-2.606, 2.221, -11.22], [-1.193, 4.95, -11.234], [-6.039, 7.65, -11.268], [1.938, 4.942, -11.322], [-0.78, 3.12, -9.334], [-7.634, 8.224, -9.343], [-3.513, 9.216, -9.321], [-5.912, 5.75, -9.383], [-4.849, 12.674, -9.384], [-0.037, 6.341, -8.967], [-0.189, 10.698, -9.033], [-6.122, 10.357, -8.352], [-2.535, 11.768, -8.737], [-2.916, 6.104, -9.017], [2.184, 8.886, -8.948], [0.004, 12.698, -7.37], [-4.018, 7.822, -7.214], [-4.374, 13.401, -7.051], [0.127, -0.805, -7.006], [-0.184, 4.426, -7.324], [-0.269, 8.479, -7.539], [-2.196, 12.403, -6.079], [-6.115, 8.295, -5.94], [1.921, 4.155, -5.975], [2.043, 8.378, -6.132], [-2.163, 4.157, -5.894], [-2.041, 8.325, -5.877], [-2.077, 10.385, -4.323], [-2.077, 14.54, -4.323], [-6.231, 10.385, -4.323], [2.077, 6.231, -4.323], [2.077, 10.385, -4.323], [-2.077, 6.231, -4.323], [0.0, 10.385, -2.726], [-4.154, 6.231, -2.726], [-4.154, 10.385, -2.726], [-4.154, 14.54, -2.726], [0.0, 2.077, -2.726], [0.0, 6.231, -2.726], [0.0, 12.462, -1.363], [-4.154, 8.308, -1.363], [-4.154, 12.462, -1.363], [0.0, 0.0, -1.363], [0.0, 4.154, -1.363], [0.0, 8.308, -1.363], [-2.077, 12.462, 0.0], [-6.231, 8.308, 0.0], [2.077, 4.154, 0.0], [2.077, 8.308, 0.0], [-2.077, 4.154, 0.0], [-2.077, 8.308, 0.0], [-2.077, 10.385, 1.597], [-2.077, 14.54, 1.597], [-6.231, 10.385, 1.597], [2.077, 6.231, 1.597], [2.077, 10.385, 1.597], [-2.077, 6.231, 1.597], [0.0, 10.385, 3.195], [-4.154, 6.231, 3.195], [-4.154, 10.385, 3.195], [-4.154, 14.54, 3.195], [0.0, 2.077, 3.195], [0.0, 6.231, 3.195], [0.0, 12.462, 4.557], [-4.154, 8.308, 4.557], [-4.154, 12.462, 4.557], [0.0, 0.0, 4.557], [0.0, 4.154, 4.557], [0.0, 8.308, 4.557], [-2.102, 12.388, 5.941], [-6.21, 8.285, 5.91], [2.081, 4.201, 5.96], [2.077, 8.242, 5.909], [-2.074, 4.203, 5.918], [-2.082, 8.342, 5.987], [2.057, 10.369, 7.369], [-6.106, 10.382, 7.448], [-2.146, 14.488, 7.456], [-2.133, 6.254, 7.568], [2.002, 6.252, 7.633], [-2.002, 10.393, 7.67], [0.044, 2.137, 8.858], [-4.257, 5.938, 9.106], [-4.154, 14.705, 9.139], [0.169, 10.265, 9.134], [-4.185, 10.236, 9.223], [-0.091, 6.544, 9.313], [0.089, 4.174, 10.106], [-4.47, 8.022, 10.234], [-0.095, 0.245, 10.355], [-3.826, 3.973, 10.527], [-0.412, 8.849, 11.227], [-3.656, 13.751, 11.526], [-4.584, 10.697, 11.65], [-6.373, 8.432, 11.82], [2.106, 8.834, 11.85], [1.873, 4.167, 11.848], [-1.642, 3.924, 11.862], [-0.115, 6.298, 11.909], [-1.38, 11.197, 11.97], [-2.791, 8.107, 11.986], [-6.287, 10.211, 13.848], [-3.113, 10.145, 13.87], [-4.546, 7.453, 13.882], [-3.509, 15.708, 13.892], [-1.172, 1.907, 13.915], [1.589, 7.42, 13.938], [-1.796, 12.874, 13.941], [0.262, 4.599, 13.953], [-4.947, 12.916, 13.953], [-0.047, 10.173, 13.983], [-1.44, 7.42, 13.989], [-2.82, 4.619, 14.006], [-7.83, 9.263, 14.875], [-5.069, 14.788, 14.902], [-6.08, 6.477, 14.9], [-4.688, 9.253, 14.906], [-3.299, 11.992, 14.938], [-2.972, 6.476, 14.969], [-0.192, 12.009, 15.012], [-1.551, 9.249, 15.003], [1.545, 9.243, 15.015], [0.142, 6.454, 15.024], [-6.431, 12.003, 15.018], [-1.258, 3.71, 15.044], [-6.193, 8.328, 16.204], [3.159, 8.321, 16.228], [-4.482, 5.566, 16.237], [-3.42, 13.858, 16.221], [-4.802, 11.073, 16.23], [0.371, 2.771, 16.245], [1.763, 5.549, 16.244], [-3.088, 8.328, 16.258], [-1.701, 11.086, 16.276], [-1.348, 5.549, 16.289], [-2.739, 2.775, 16.305], [0.046, 8.315, 16.296], [-3.203, 10.167, 17.536], [-1.468, 7.399, 17.548], [0.267, 4.621, 17.548], [-6.31, 10.157, 17.494], [-4.59, 7.404, 17.5], [-2.848, 4.625, 17.56], [-1.115, 1.853, 17.553], [-3.536, 15.707, 17.474], [-1.823, 12.94, 17.52], [-0.083, 10.159, 17.57], [1.665, 7.396, 17.529], [-4.913, 12.93, 17.5], [-3.33, 12.019, 18.609], [-1.598, 9.237, 18.63], [0.166, 6.464, 18.614], [-6.42, 12.008, 18.57], [-4.718, 9.237, 18.585], [-2.982, 6.47, 18.598], [-1.228, 3.699, 18.651], [-7.805, 9.23, 18.575], [-6.097, 6.483, 18.566], [-0.211, 12.024, 18.615], [1.545, 9.222, 18.637], [-5.031, 14.771, 18.56], [-4.956, 11.033, 20.59], [-3.213, 8.232, 20.589], [-1.384, 5.599, 20.59], [0.452, 2.722, 20.587], [-6.263, 8.285, 20.588], [-4.574, 5.582, 20.588], [1.303, 11.025, 20.591], [3.188, 8.212, 20.588], [-3.479, 13.89, 20.59], [-1.743, 11.097, 20.59], [-0.055, 8.251, 20.592], [1.801, 5.518, 20.59], [-3.328, 12.016, 22.568], [-1.598, 9.243, 22.548], [0.169, 6.467, 22.572], [-6.42, 12.009, 22.606], [-4.71, 9.235, 22.592], [-2.978, 6.473, 22.574], [-1.221, 3.701, 22.525], [-7.799, 9.236, 22.592], [-6.093, 6.483, 22.609], [-0.209, 12.021, 22.557], [1.546, 9.219, 22.545], [-5.034, 14.777, 22.614], [-3.203, 10.168, 23.648], [-1.465, 7.398, 23.635], [0.274, 4.62, 23.645], [-6.306, 10.162, 23.685], [-4.583, 7.404, 23.676], [-2.84, 4.622, 23.613], [-1.108, 1.859, 23.621], [-3.534, 15.707, 23.687], [-1.823, 12.932, 23.65], [-0.086, 10.16, 23.614], [1.661, 7.395, 23.659], [-4.919, 12.927, 23.682]]}, "structure_relaxed_in_r2scan": {"lattice_angstrom": [[4.154, 8.308, 0.0], [-8.308, 8.308, 0.0], [4.708, -0.396, 38.46]], "species": ["Ti", "Ti", "Ti", "Ti", "Ti", "Ti", "Ti", "Ti", "Ti", "Ti", "Ti", "Ti", "C", "C", "C", "C", "C", "C", "C", "C", "C", "C", "C", "C", "Ti", "Ti", "Ti", "Ti", "Ti", "Ti", "Ti", "Ti", "Ti", "Ti", "Ti", "Ti", "As", "As", "As", "As", "As", "As", "As", "In", "Ti", "In", "In", "Ga", "Ga", "Ga", "Ga", "Ga", "Ga", "As", "As", "As", "As", "As", "As", "In", "In", "In", "In", "In", "In", "As", "As", "As", "As", "As", "As", "Ga", "Ga", "Ga", "Ga", "Ga", "Ga", "As", "As", "As", "As", "As", "As", "In", "In", "In", "In", "In", "In", "As", "As", "As", "As", "As", "As", "Ga", "Ga", "Ga", "Ga", "Ga", "Ga", "As", "As", "As", "As", "As", "As", "In", "In", "In", "In", "In", "In", "As", "As", "As", "As", "As", "As", "Ga", "Ga", "Ga", "Ga", "Ti", "In", "Ga", "As", "As", "As", "As", "Ga", "As", "As", "Ti", "Ti", "Ti", "Ti", "Ti", "Ti", "Ti", "Ti", "Ti", "Ti", "Ti", "Ti", "C", "C", "C", "C", "C", "C", "C", "C", "C", "C", "C", "C", "Ti", "Ti", "Ti", "Ti", "Ti", "Ti", "Ti", "Ti", "Ti", "Ti", "Ti", "Ti", "C", "C", "C", "C", "C", "C", "C", "C", "C", "C", "C", "C", "Ti", "Ti", "Ti", "Ti", "Ti", "Ti", "Ti", "Ti", "Ti", "Ti", "Ti", "Ti", "Si", "Si", "Si", "Si", "Si", "Si", "Si", "Si", "Si", "Si", "Si", "Si", "Ti", "Ti", "Ti", "Ti", "Ti", "Ti", "Ti", "Ti", "Ti", "Ti", "Ti", "Ti", "C", "C", "C", "C", "C", "C", "C", "C", "C", "C", "C", "C"], "cartesian_positions_angstrom": [[-3.25, 11.291, -13.674], [-4.65, 8.54, -13.662], [-1.502, 8.539, -13.643], [-6.019, 5.761, -13.681], [-7.736, 8.523, -13.66], [-6.374, 11.288, -13.652], [-0.13, 11.297, -13.631], [-4.968, 14.057, -13.668], [-1.182, 2.983, -13.611], [-2.892, 5.744, -13.642], [0.2, 5.742, -13.617], [1.592, 8.544, -13.622], [-3.152, 9.47, -12.412], [-4.886, 12.232, -12.422], [-0.029, 9.444, -12.314], [-1.749, 12.208, -12.403], [-6.234, 9.435, -12.342], [-3.471, 14.98, -12.386], [-4.517, 6.679, -12.37], [-1.393, 6.693, -12.327], [-1.065, 1.141, -12.317], [0.312, 3.9, -12.338], [1.69, 6.653, -12.302], [-2.795, 3.912, -12.302], [-4.732, 10.434, -11.331], [-3.016, 7.647, -11.386], [-1.673, 10.404, -11.292], [-3.338, 13.12, -11.365], [0.45, 2.033, -11.294], [0.141, 7.586, -11.297], [3.249, 7.598, -11.358], [-4.454, 4.875, -11.322], [-2.718, 2.112, -11.244], [-1.306, 4.843, -11.243], [-6.146, 7.564, -11.296], [1.846, 4.798, -11.322], [-0.908, 3.067, -9.353], [-7.717, 8.141, -9.366], [-3.559, 9.231, -9.372], [-5.962, 5.67, -9.405], [-4.928, 12.766, -9.353], [-0.206, 6.293, -8.978], [-0.278, 10.533, -9.03], [-6.348, 10.484, -8.559], [-2.671, 11.703, -8.798], [-3.064, 6.015, -8.988], [2.086, 8.767, -8.983], [-0.008, 12.475, -7.406], [-4.051, 7.879, -7.284], [-4.35, 13.385, -7.009], [0.132, -0.796, -6.995], [-0.17, 4.374, -7.343], [-0.321, 8.403, -7.51], [-2.176, 12.404, -6.056], [-6.112, 8.311, -5.942], [1.921, 4.17, -5.945], [2.013, 8.344, -6.089], [-2.162, 4.148, -5.894], [-2.106, 8.32, -5.864], [-2.077, 10.385, -4.323], [-2.077, 14.54, -4.323], [-6.231, 10.385, -4.323], [2.077, 6.231, -4.323], [2.077, 10.385, -4.323], [-2.077, 6.231, -4.323], [0.0, 10.385, -2.726], [-4.154, 6.231, -2.726], [-4.154, 10.385, -2.726], [-4.154, 14.54, -2.726], [0.0, 2.077, -2.726], [0.0, 6.231, -2.726], [0.0, 12.462, -1.363], [-4.154, 8.308, -1.363], [-4.154, 12.462, -1.363], [0.0, 0.0, -1.363], [0.0, 4.154, -1.363], [0.0, 8.308, -1.363], [-2.077, 12.462, 0.0], [-6.231, 8.308, 0.0], [2.077, 4.154, 0.0], [2.077, 8.308, 0.0], [-2.077, 4.154, 0.0], [-2.077, 8.308, 0.0], [-2.077, 10.385, 1.597], [-2.077, 14.54, 1.597], [-6.231, 10.385, 1.597], [2.077, 6.231, 1.597], [2.077, 10.385, 1.597], [-2.077, 6.231, 1.597], [0.0, 10.385, 3.195], [-4.154, 6.231, 3.195], [-4.154, 10.385, 3.195], [-4.154, 14.54, 3.195], [0.0, 2.077, 3.195], [0.0, 6.231, 3.195], [0.0, 12.462, 4.557], [-4.154, 8.308, 4.557], [-4.154, 12.462, 4.557], [0.0, 0.0, 4.557], [0.0, 4.154, 4.557], [0.0, 8.308, 4.557], [-2.092, 12.345, 5.927], [-6.2, 8.246, 5.894], [2.081, 4.191, 5.924], [2.07, 8.261, 5.898], [-2.077, 4.15, 5.897], [-2.092, 8.339, 5.981], [1.884, 10.348, 7.446], [-6.054, 10.362, 7.406], [-2.112, 14.441, 7.466], [-2.192, 6.203, 7.535], [2.018, 6.243, 7.592], [-1.906, 10.361, 7.734], [0.041, 2.07, 8.714], [-4.262, 5.886, 9.162], [-4.148, 14.673, 9.092], [0.136, 10.586, 9.319], [-4.159, 10.342, 9.214], [-0.132, 6.477, 9.2], [0.095, 4.07, 9.977], [-4.458, 8.082, 10.082], [-0.048, 0.214, 10.265], [-4.268, 4.769, 11.478], [-0.302, 8.653, 11.002], [-3.506, 13.717, 11.457], [-4.52, 10.839, 11.642], [-6.336, 8.417, 11.712], [2.134, 8.69, 11.72], [1.871, 4.396, 11.703], [-1.572, 3.63, 11.787], [-0.323, 6.064, 11.768], [-1.504, 10.78, 11.835], [-2.752, 8.041, 11.856], [-6.258, 10.017, 13.752], [-3.118, 9.981, 13.795], [-4.518, 7.234, 13.71], [-3.468, 15.544, 13.749], [-1.126, 1.743, 13.801], [1.643, 7.229, 13.764], [-1.728, 12.669, 13.688], [0.273, 4.428, 13.844], [-4.913, 12.731, 13.772], [-0.029, 9.978, 13.806], [-1.409, 7.271, 13.842], [-2.791, 4.476, 13.841], [-7.792, 9.08, 14.762], [-5.02, 14.603, 14.759], [-6.047, 6.285, 14.745], [-4.675, 9.048, 14.784], [-3.262, 11.824, 14.802], [-2.94, 6.309, 14.832], [-0.157, 11.83, 14.831], [-1.523, 9.07, 14.88], [1.584, 9.055, 14.858], [0.185, 6.273, 14.867], [-6.39, 11.836, 14.868], [-1.22, 3.534, 14.929], [-6.156, 8.134, 16.081], [3.197, 8.127, 16.096], [-4.446, 5.38, 16.09], [-3.374, 13.666, 16.07], [-4.771, 10.905, 16.104], [0.424, 2.598, 16.12], [1.818, 5.366, 16.118], [-3.046, 8.142, 16.131], [-1.656, 10.918, 16.122], [-1.318, 5.376, 16.153], [-2.7, 2.601, 16.143], [0.082, 8.139, 16.146], [-3.158, 9.987, 17.378], [-1.427, 7.221, 17.409], [0.321, 4.443, 17.405], [-6.27, 9.981, 17.365], [-4.545, 7.218, 17.357], [-2.813, 4.452, 17.415], [-1.068, 1.668, 17.392], [-3.498, 15.52, 17.345], [-1.773, 12.761, 17.357], [-0.037, 9.987, 17.413], [1.708, 7.212, 17.384], [-4.877, 12.755, 17.368], [-3.274, 11.829, 18.433], [-1.548, 9.064, 18.48], [0.206, 6.281, 18.465], [-6.378, 11.818, 18.46], [-4.669, 9.055, 18.434], [-2.942, 6.294, 18.47], [-1.187, 3.516, 18.466], [-7.763, 9.044, 18.441], [-6.047, 6.288, 18.423], [-0.169, 11.833, 18.472], [1.59, 9.047, 18.465], [-4.984, 14.586, 18.447], [-4.769, 10.868, 20.467], [-3.139, 8.156, 20.462], [-1.327, 5.348, 20.463], [0.376, 2.55, 20.466], [-6.187, 8.089, 20.463], [-4.524, 5.371, 20.46], [1.45, 10.878, 20.466], [3.18, 8.098, 20.466], [-3.375, 13.668, 20.465], [-1.765, 10.9, 20.467], [0.07, 8.097, 20.468], [1.785, 5.34, 20.471], [-3.283, 11.818, 22.501], [-1.549, 9.05, 22.451], [0.204, 6.276, 22.472], [-6.383, 11.809, 22.482], [-4.668, 9.05, 22.496], [-2.931, 6.287, 22.45], [-1.188, 3.509, 22.472], [-7.765, 9.045, 22.486], [-6.046, 6.284, 22.505], [-0.164, 11.82, 22.452], [1.585, 9.042, 22.466], [-4.991, 14.584, 22.483], [-3.158, 9.976, 23.563], [-1.424, 7.21, 23.53], [0.322, 4.437, 23.547], [-6.27, 9.979, 23.571], [-4.542, 7.211, 23.562], [-2.808, 4.443, 23.516], [-1.067, 1.667, 23.546], [-3.499, 15.515, 23.571], [-1.773, 12.746, 23.554], [-0.043, 9.977, 23.521], [1.705, 7.206, 23.547], [-4.887, 12.746, 23.57]]}}], "notes_on_the_results": {"notes": ["the relaxation of cell 1 stopped before it had settled, so those values aren't a fully relaxed interface's", "at electron barriers under 0.17 eV the Fermi level is inside r²SCAN's own conduction band, whose electrons may hold the barrier up", "a negative interface energy may mean that the two crystals gain by reacting, or may come from where a free chemical potential was put in its range. The barrier is that of the arrangements found, and another search could give a different one", "the search could add or remove atoms at the chemical potentials given, as if from a reservoir, and the interface energy includes what that gained; had the two crystals been their only source, with pure elements left over or the alloy's proportions shifted, the same cells would give 1.49 J/m², or less if those elements reacted in turn", "along (001) this ordered alloy is a stack of pure planes, and the search tried only three of each face's four endings, so which parent compound's layer meets the contact, and a surplus of up to a plane, may come from that limit or from only a slight preference", "the calculated gap is 0.2 to 0.4 eV narrower than the measured one"]}, "run_times": ["structure search with the learned potential PET-MAD, 2 runs (229 to 239 atoms): 1,647 to 2,216 s each on 16 vCPUs (AMD EPYC).", "r²SCAN relaxation in our DFT code (229 atoms): 1,603 s on 60 vCPUs (Intel Xeon).", "r²SCAN single point in our DFT code (229 atoms): 540 s on 60 vCPUs (Intel Xeon)."]}